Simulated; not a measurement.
{"formula": "Ba2Au4Sn3Sb", "space_group": "P-4m2", "property": "orbital make-up of the electronic states", "method": {"name": "r²SCAN, with Löwdin's projections of the states", "program": "our DFT code", "known_error": "In our tests on 61 crystals, our DFT code and VASP agreed within 0.05 eV on a centre and 1 point on a share nine times in ten, but another choice of orbitals often changes a share by 10 to 60% of itself, and typically moves a centre by 0.1 eV, or by 0.3 for an early metal's d and 0.7 for a metal's p."}, "notes": ["Our DFT code projects the states on free atoms' orbitals, made orthogonal by Löwdin's method, and our own script averages over energy, so counts and shares are approximate.", "A shell's centre is the mean energy of the middle 80% of its filled states, over all its element's atoms, and its marks are the means around their 10% and 90% points. Its count includes its share of the bonds, so a formally empty shell has one too.", "Energies are from the Fermi level, and states are counted down to −12 eV, or −17 for Ba 5p, Sn 5s, Sn 5p, Sb 5s and Sb 5p. A shell may have gaps between its marks, so its centre is a mean and needn't be a level. Weight in a distant band can pull a mark far out, and the centre too.", "Densities of states are of both spins, and are converged to about 5%, except beside narrow peaks and in dips. Those at the Fermi level are averaged over about 0.1 eV, so beside a steep edge they take in its tail.", "The rest of the states lies in shells that aren't named, such as most elements' outer s, or in no orbital, as between the atoms. Most metals' empty p shells aren't projected on, so their neighbours' counts and shares take in part of that weight.", "The empty d shell of Ba is projected on for the shares, and not for the counts.", "The d shell of Ba is wide enough to take in part of the neighbours' states, so its weight at the Fermi level can be too high.", "These states are calculated without spin–orbit coupling, which would split Au 5d, Ba 5p, Sb 5p and Sn 5p."], "structure": {"cell": {"a": 4.879, "c": 11.147}, "sites": [["Ba", "2g", 0, 0.5, 0.2428], ["Au", "1a", 0, 0, 0], ["Au", "1b", 0.5, 0.5, 0], ["Au", "2g", 0, 0.5, 0.6313], ["Sn", "1c", 0.5, 0.5, 0.5], ["Sn", "2g", 0, 0.5, 0.8771], ["Sb", "1d", 0, 0, 0.5]], "relaxed_in": "r²SCAN", "starting_structure": "a calculated one from the Alexandria database"}, "values": {"filled_shells": {"Ba 5p": {"electrons_per_atom": 6.0, "centre_eV": -13.74, "lower_mark_eV": -13.8, "upper_mark_eV": -13.3}, "Au 5d": {"electrons_per_atom": 9.7, "centre_eV": -4.8, "lower_mark_eV": -5.7, "upper_mark_eV": -3.5}, "Sn 5s": {"electrons_per_atom": 1.7, "centre_eV": -7.26, "lower_mark_eV": -9.1, "upper_mark_eV": -2.1}, "Sn 5p": {"electrons_per_atom": 3.1, "centre_eV": -2.79, "lower_mark_eV": -6.3, "upper_mark_eV": -0.4}, "Sb 5s": {"electrons_per_atom": 1.8, "centre_eV": -9.37, "lower_mark_eV": -10.9, "upper_mark_eV": -3.0}, "Sb 5p": {"electrons_per_atom": 3.7, "centre_eV": -3.25, "lower_mark_eV": -6.7, "upper_mark_eV": -0.7}}, "states_at_the_fermi_level_per_eV_per_atom": 0.45, "mean_states_per_eV_per_atom_in_ranges_from_the_fermi_level": {"−1.5 to 0 eV": 0.47, "−0.3 to 0 eV": 0.46, "0 to 0.3 eV": 0.39, "0 to 1.5 eV": 0.32}, "shares_at_the_fermi_level_percent": {"Sn 5p": 41, "Ba 5d": 22, "Au 5d": 11, "Sb 5p": 10, "Sn 5s": 3, "Sb 5s": 2, "the rest": 12}, "states_at_the_fermi_level_per_eV_per_atom_of_its_element": {"Ba 5d": 0.48, "Au 5d": 0.12, "Sn 5s": 0.051, "Sn 5p": 0.61, "Sb 5s": 0.073, "Sb 5p": 0.46}}, "ground_state": {"method": "r²SCAN", "program": "our DFT code", "energy_above_hull_meV_per_atom": 29, "magnetic_order": "none"}, "notes_on_the_results": {"notes": ["Within 1.5 eV of the Fermi level the density of states, per eV and atom and averaged over about 0.1 eV, is highest (0.57) at −0.50 eV. Within 1.5 eV of the Fermi level it is lowest (0.23) at +1.35 eV."]}, "run_times": {"this_property": ["Our DFT code, r²SCAN single point with density of states, 2 runs (10 atoms, 196 k-points, 1,176-point k-mesh for the density of states): 33 to 51 s each on 16 vCPUs (AMD EPYC).", "Of these, the runs added for the analysis of the shells (methods run: r²SCAN) used 8.8 vCPU-minutes.", "Of these, the runs added for the analysis of the Fermi level (methods run: r²SCAN) used 14 vCPU-minutes.", "A calculation may also rest on runs that weren't added for it."]}}